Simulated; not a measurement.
{"formula": "Ag8SnSe6", "space_group": "Pmn2_1", "property": "relaxed structure and ground state", "method": {"name": "PBE+D3", "program": "dft", "in_general": "The crystal is relaxed with density functional theory in a plane-wave PAW code, using PBE+D3, with spin. That is PBE, a GGA functional, with the D3(BJ) correction for dispersion forces. DFT starts from a learned potential's guess (PET-MAD or PET-OMat) where that lies near the starting structure, and from the starting structure too where the guess goes far. A few collinear magnetic orders are tried wherever a moment survives, and the relaxation keeps the starting symmetry unless such an order lowers it. All this is at 0 K, for perfectly ordered crystals, without zero-point energy, spin–orbit coupling or a Hubbard U."}, "values": {"volume_Å3_per_atom": 22.29, "density_g_per_cm3": 7.23, "formation_energy_eV_per_atom": -0.099, "band_gap_eV": 0.0, "magnetic_order": "none"}, "structure": {"cell": {"a": 7.945, "b": 7.718, "c": 10.905}, "sites": [["Ag", "2a", 0, 0.1315, 0], ["Ag", "2a", 0, 0.2184, 0.4278], ["Ag", "4b", 0.2005, 0.6682, 0.0986], ["Ag", "4b", 0.2084, 0.6038, 0.8199], ["Ag", "4b", 0.1926, 0.0437, 0.2213], ["Sn", "2a", 0, 0.7482, 0.473], ["Se", "2a", 0, 0.3303, 0.1964], ["Se", "2a", 0, 0.4891, 0.6156], ["Se", "2a", 0, 0.8018, 0.9416], ["Se", "2a", 0, 1.0074, 0.6134], ["Se", "4b", 0.2373, 0.2501, 0.8428]], "relaxed_in": "PBE+D3", "starting_structure": "a measured one from the Crystallography Open Database", "before_relaxation": {"space_group": "Pmn2_1", "cell": {"a": 7.917, "b": 7.822, "c": 11.045}, "sites": [["Ag", "2a", 0, 0.1106, 0], ["Ag", "2a", 0, 0.2229, 0.4368], ["Ag", "4b", 0.1839, 0.6562, 0.1106], ["Ag", "4b", 0.2044, 0.6023, 0.8099], ["Ag", "4b", 0.2058, 0.0287, 0.2284], ["Sn", "2a", 0, 0.7501, 0.4726], ["Se", "2a", 0, 0.303, 0.1999], ["Se", "2a", 0, 0.497, 0.6628], ["Se", "2a", 0, 0.784, 0.9569], ["Se", "2a", 0, 0.992, 0.6109], ["Se", "4b", 0.2387, 0.2485, 0.8506]]}}, "measured": ["The calculation began from the structure of COD 1509989 (Gulay et al., Journal of Alloys and Compounds, 2002, doi:10.1016/S0925-8388(01)01970-3)."], "notes_on_the_results": {"notes": ["Relaxed Ag₈SnSe₆: space group Pmn2_1, 30 atoms in the primitive cell, 22.29 Å³ per atom, 7.23 g/cm³", "Neighbours: Ag1 has 4 Se (1 at 2.62, 1 at 2.63 and 2 at 2.71 Å) and 2 Ag at 2.94 Å [AgSe₄, with angles of 88, 100, 109 and 140°]. Ag2 has 3 Se (1 at 2.60, 1 at 2.67 and 1 at 2.93 Å) and 6 Ag (2 at 2.94, 2 at 3.04 and 2 at 3.15 Å). Ag3 has 5 Se (3 at 2.56 to 2.78 and 2 at 3.24 to 3.46 Å) and 5 Ag at 3.08 to 3.28 Å. Ag4 has 4 Se at 2.62 to 2.91 Å and 5 Ag at 2.94 to 3.31 Å. Ag5 has 3 Se (1 at 2.68, 1 at 2.70 and 1 at 2.74 Å) and 5 Ag at 2.94 to 3.19 Å. Sn has 4 Se (3 at 2.52 and 1 at 2.53 Å) [SnSe₄ tetrahedron, angles 105 to 112°]. Se1 has 8 Ag (6 at 2.63 to 2.73 and 2 at 3.24 Å). Se2 has 1 Sn at 2.53 Å and 5 Ag (2 at 2.68, 2 at 2.91 and 1 at 2.93 Å). Se3 has 5 Ag (2 at 2.56 and 3 at 2.62 Å). Se4 has 1 Sn at 2.52 Å and 5 Ag (1 at 2.60, 2 at 2.74 and 2 at 3.46 Å). Se5 has 1 Sn at 2.52 Å and 4 Ag at 2.68 to 2.78 Å. The shortest Ag–Sn distance is 3.66 Å.", "DFT ends in this structure both from the starting structure and from a learned potential's guess.", "Formation energy: −0.099 eV per atom, from fcc Ag (space group Fm-3m), white Sn (space group I4_1/amd; PBE+D3 puts this form 49 meV per atom lower than grey Sn) and trigonal Se (space group P3_121).", "Magnetism: no moments. No lower state came from starting with parallel spins.", "Band gap (PBE+D3): none, or under 0.05 eV, as the valence and conduction bands touch or nearly do. The density of states at the Fermi level, averaged over about 0.1 eV, is under 0.02 per eV per atom."]}, "run_times": {"this_calculation": ["The learned potential PET-MAD, first guess at the structure, which DFT may not use (30 atoms): 13 s on 4 vCPUs (AMD EPYC).", "PBE+D3 single point, 3 runs (30 atoms): from 61 s (72 k-points, light settings) to 69 s (18 k-points, spin-polarised) on 4 vCPUs (AMD EPYC), summing to 3.3 min.", "PBE+D3 single point, 3 runs (30 atoms): from 33 s (72 k-points, spin-polarised, light settings) to 51 s (150 k-points) on 16 vCPUs (AMD EPYC), summing to 2.0 min.", "PBE+D3 relaxation, 2 runs (30 atoms): 30 s (24 k-points, 6 steps) and 71 s (72 k-points, 7 steps) on 16 vCPUs.", "PBE+D3 single point with band energies, 2 runs (30 atoms, 72 k-points): 45 s (bands at 23 k-points) and 78 s (bands at 92 k-points) on 16 vCPUs (AMD EPYC).", "s-dftd3, D3 dispersion energies at several volumes (30 atoms): 1 s on 4 vCPUs (AMD EPYC).", "Together these used 1.8 vCPU-hours."]}}